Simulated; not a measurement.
{"formula": "SiO2", "space_group": "C222_1", "property": "Seebeck coefficient against doping and temperature", "of": {"carriers": "electrons"}, "method": {"name": "Boltzmann equation at a constant relaxation time, on r²SCAN's bands with spin–orbit coupling", "program": "The DFT code and BoltzTraP2 26.3.1", "known_error": "In our only tests with gaps over 1 eV in r²SCAN, on three oxides and TiCoSb, whose gaps reach 2.2 eV, it fell short of all 14 measured coefficients, typically by a third. Our checks add no k-points between the lines that a note describes, so a value can occasionally be off by several times what they show, above all where many bands cross near an edge, as in a supercell."}, "notes": ["Each mass is that of one parabolic band with as many electrons and the same conductivity or Seebeck coefficient.", "The values without an axis are for grains of all orientations side by side.", "While one sign of carrier conducts, the coefficient depends on how the relaxation time changes with energy, and not on its length. The second set of values has scattering in proportion to the density of states, which in doped crystals missed measurements by more, nearly always falling short, and sometimes had the wrong sign.", "The highest power factor is sought among the dopings of 10¹⁷ to 10²¹ per cm³ that give the coefficient the carriers' own sign, and leave the Fermi level within 0.5 eV of the gap.", "Doping only moves the Fermi level in the static crystal's bands, which is crude at 10²¹ per cm³. Phonon drag and polarons are left out, and whether the crystal can be so doped or so heated isn't calculated.", "The remaining notes are on the crystal's structure and ground state.", "The gap in r²SCAN is typically 20 to 30% too narrow, by our tests."], "caution": "The crystal's structure or ground state is in some doubt; see the notes after the results.", "values": {"net_doping_per_cm3": [1e+18, 1e+19, 1e+20, 1e+21], "seebeck_coefficient_microvolt_per_K": {"300 K": [-417, -225, -75, null], "600 K": [-507, -311, -133, null], "900 K": [-560, -363, -177, null]}, "seebeck_coefficient_with_scattering_by_density_of_states_microvolt_per_K": {"300 K": [-373, -185, -51, null], "600 K": [-461, -266, -98, null], "900 K": [-513, -316, -136, null]}, "seebeck_coefficient_by_axis_microvolt_per_K": {"a": {"300 K": [-417, -225, -75, null], "600 K": [-507, -311, -133, null], "900 K": [-560, -363, -177, null]}, "b": {"300 K": [-417, -225, -75, null], "600 K": [-507, -311, -133, null], "900 K": [-560, -363, -177, null]}, "c": {"300 K": [null, null, -75, null], "600 K": [-507, -311, -134, null], "900 K": [-560, -363, -177, null]}}, "conductivity_over_relaxation_time_1e18_per_ohm_m_s": {"300 K": [0.05, 0.5, 4.9, null], "600 K": [0.05, 0.5, 4.9, null], "900 K": [0.049, 0.49, 4.8, null]}, "conductivity_over_relaxation_time_by_axis_1e18_per_ohm_m_s": {"a": {"300 K": [0.051, 0.51, 5.0, null], "600 K": [0.05, 0.5, 4.9, null], "900 K": [0.049, 0.49, 4.8, null]}, "b": {"300 K": [0.051, 0.5, 4.9, null], "600 K": [0.05, 0.5, 4.9, null], "900 K": [0.049, 0.49, 4.8, null]}, "c": {"300 K": [null, null, 4.9, null], "600 K": [0.049, 0.49, 4.8, null], "900 K": [0.048, 0.48, 4.8, null]}}, "fermi_level_above_the_conduction_band_bottom_eV": {"300 K": [-0.06, 0.01, 0.14, null], "600 K": [-0.17, -0.05, 0.12, null], "900 K": [-0.31, -0.13, 0.09, null]}, "conductivity_mass_in_electron_masses": {"300 K": [0.56, 0.56, 0.57, null], "600 K": [0.57, 0.57, 0.58, null], "900 K": [0.58, 0.58, 0.59, null]}, "seebeck_mass_in_electron_masses": {"300 K": [0.55, 0.55, 0.56, null], "600 K": [0.56, 0.56, 0.56, null], "900 K": [0.56, 0.56, 0.56, null]}, "highest_power_factor_over_relaxation_time_1e10_W_per_m_K2_s": {"300 K": 3.1, "600 K": 8.7, "900 K": 16}, "doping_at_that_power_factor_per_cm3": {"300 K": 4e+19, "600 K": 1e+20, "900 K": 2e+20}, "seebeck_coefficient_at_that_power_factor_microvolt_per_K": {"300 K": -133, "600 K": -131, "900 K": -132}, "gap_of_these_bands_eV": 6.33}, "structure": {"cell": {"a": 4.932, "b": 8.827, "c": 8.202}, "sites": [["Si", "8c", 0.0914, 0.1639, 0.0628], ["O", "4a", 0.1912, 0, 0], ["O", "4b", 0, 0.1544, 0.25], ["O", "8c", 0.1593, 0.2187, 0.549]], "relaxed_in": "r²SCAN", "starting_structure": "a calculated one from the Materials Project"}, "ground_state": {"method": "r²SCAN", "program": "dft", "energy_above_hull_meV_per_atom": 9, "magnetic_order": "none"}, "notes_on_the_results": {"notes": ["The bands have a gap of 6.33 eV, against a gap of 6.33 eV without spin–orbit coupling.", "Within 0.3 eV of their bottom, the conduction bands have minima at Γ (one valley).", "The sums count the calculated bands' states within 1.2 eV of the band edges, with BoltzTraP2's limit on the Fermi function's argument (fd._FD_XMAX) set to 60. For the second set, our script finds the mean squared velocity at each energy in bins of 0.005 meV, on up to eight randomly shifted k-meshes.", "BoltzTraP2 interpolated the bands from 626 k-points that symmetry leaves distinct, and misses further points near the edges by about 1 meV. The crystal's lattice planes lie up to 8.2 Å apart, so each k-point near a band edge was put on a line of 16 across the zone, at right angles to those planes. As a check, the sums were repeated with lines of half as many, and with a Fourier series that is smoother from one line to the next, each time with other random shifts. That changes the given tables of Seebeck coefficients and conductivities by 4% or less, with a coefficient's size taken as at least 86 μV/K and at most 500. Any that it changes by over 5%, or doesn't give, is null, as is an axis's coefficient wherever its conductivity is. So is any mass or power factor that rests on one, or itself changes by over 10%, or whose best doping isn't settled.", "A Seebeck coefficient is also null where the Fermi level would lie over 0.5 eV beyond the gap, which wasn't calculated.", "The remaining notes are on the crystal's structure and ground state.", "The crystal's relaxation moved far from the starting structure.", "The crystal lies 9 meV per atom above another structure of this formula, a measured one (COD 9005017) in space group P3_221."]}, "run_times": {"this_property": ["r²SCAN+SOC single point with band energies, 3 runs (12 atoms, 48 k-points): from 11 s (bands at 21 k-points) to 30 s (bands at 149 k-points) on 16 vCPUs (AMD EPYC), summing to 55 s.", "r²SCAN+SOC single point with band energies, 2 runs (12 atoms, 48 k-points, bands at 219 k-points): 81 to 99 s each on 16 vCPUs (Intel Xeon).", "BoltzTraP2, band interpolation and Boltzmann transport, 3 runs (12 atoms, 16 bands): from 45 s (626 irreducible k-points) to 51 s (353 irreducible k-points) on 4 vCPUs (AMD EPYC), summing to 2.4 min.", "BoltzTraP2, band interpolation and search for valleys (12 atoms, 16 bands, 194 irreducible k-points): 5 s on 4 vCPUs (AMD EPYC).", "Together these used 73 vCPU-minutes."]}}